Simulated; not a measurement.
{"formula": "TiNi5Si", "space_group": "P4/mmm", "property": "Bader charges", "method": {"name": "r²SCAN, with Bader's analysis of the density", "program": "our DFT code", "known_error": "In our tests on over 100 crystals, our DFT code's and VASP's mean charges of an element differed by 0.01 e in the median, and by about 0.3 e at most, in perchlorates, where our DFT code's match a calculation with all the electrons."}, "notes": ["A Bader charge is not an oxidation state: in a salt it's usually smaller, and in an alloy it also counts how the atoms share the space.", "Our own script averages the atoms' charges, and gives any maximum of the density on a bond between two like atoms of a non-metal or metalloid to those atoms.", "Electrons between the atoms, as in an electride, count as an atom's unless the density has a maximum there."], "structure": {"cell": {"a": 3.625, "c": 6.237}, "sites": [["Ti", "1a", 0, 0, 0], ["Ni", "1c", 0.5, 0.5, 0], ["Ni", "4i", 0, 0.5, 0.2818], ["Si", "1d", 0.5, 0.5, 0.5]], "relaxed_in": "r²SCAN", "starting_structure": "a calculated one from the Alexandria database"}, "values": {"mean_charges_e": {"Ti": 1.47, "Ni": -0.41, "Si": 0.61}, "mean_basin_volumes_Å3": {"Ti": 8.9, "Ni": 12.5, "Si": 10.6}}, "ground_state": {"method": "r²SCAN", "program": "our DFT code", "energy_above_hull_meV_per_atom": 69, "magnetic_order": "none"}, "run_times": {"this_property": ["Our DFT code, r²SCAN single point with Bader charges (7 atoms, 1,024 k-points): 28 s on 4 vCPUs (AMD EPYC)."]}}